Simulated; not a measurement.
{"formula": "HfTiInC", "space_group": "P-3m1", "property": "Bader charges", "method": {"name": "r²SCAN, with Bader's analysis of the density", "program": "our DFT code", "known_error": "In our tests on over 100 crystals, our DFT code's and VASP's mean charges of an element differed by 0.01 e in the median, and by about 0.3 e at most, in perchlorates, where our DFT code's match a calculation with all the electrons."}, "notes": ["Sites are numbered by element in the order of the structure's list, and are given only where an element's atoms differ by 0.05 e or more.", "A Bader charge is not an oxidation state: in a salt it's usually smaller, and in an alloy it also counts how the atoms share the space.", "Our own script averages the atoms' charges, and gives any maximum of the density on a bond between two like atoms of a non-metal or metalloid to those atoms.", "Electrons between the atoms, as in an electride, count as an atom's unless the density has a maximum there.", "The values leave out spin–orbit coupling."], "structure": {"cell": {"a": 3.231, "c": 14.463}, "sites": [["Hf", "2d", "1/3", "2/3", 0.0858], ["Ti", "2d", "1/3", "2/3", 0.4251], ["In", "2d", "1/3", "2/3", 0.7398], ["C", "1a", 0, 0, 0], ["C", "1b", 0, 0, 0.5]], "relaxed_in": "r²SCAN", "starting_structure": "a calculated one from the Open Quantum Materials Database"}, "values": {"mean_charges_e": {"Hf": 1.58, "Ti": 1.49, "In": -0.86, "C": -2.21}, "charges_of_unlike_sites_e": {"C1": -2.27, "C2": -2.16}, "mean_basin_volumes_Å3": {"Hf": 14.0, "Ti": 10.5, "In": 26.8, "C": 14.1}}, "ground_state": {"method": "r²SCAN", "program": "our DFT code", "energy_above_hull_meV_per_atom": 24, "magnetic_order": "none"}, "run_times": {"this_property": ["Our DFT code, r²SCAN single point with Bader charges (8 atoms, 900 k-points): 28 s on 4 vCPUs (AMD EPYC)."]}}